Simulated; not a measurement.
{"formula": "BaPdSnBi", "space_group": "Cmcm", "property": "optical response and colour of a metal", "method": {"name": "r²SCAN+rVV10", "program": "dft", "known_error": "In our tests on 21 metals, its reflectance near 633 nm missed the measured one by 4 percentage points in the median, but by 19 to 28 in copper, TiN and AuAl₂, and in an earlier test by 38 in VN."}, "notes": ["The spectrum is that of independent particles, without local fields or spin–orbit coupling. The free electrons' damping isn't calculated, but taken as 0.1 eV. The transitions between bands are smeared by 0.1 eV, and their lifetimes, which would smooth peaks and dips, are left out.", "A reflectance is a flat surface's at normal incidence, and the colour is that of its mirror reflection in daylight. They and ε are means over polarisations. The film is free-standing and has that mean ε, and the sunlight is AM1.5G. The sphere is far smaller than the wavelength, and a value for a range is a mean over photon energy.", "The lowest plasmon is taken as the first energy at which ε₁ rises through zero with an ε₂ under 2, or under 5 if that zero is sharp. The strongest peak of energy loss can lie far higher. Over 8 eV ε₁ often grazes zero, so the plasmon can be many eV wide, and another zero could have counted. Its energy hasn't been tested against measurement."], "values": {"unscreened_plasma_energy_of_free_electrons_eV": 3.89, "least_unscreened_plasma_energy_over_polarisations_eV": 2.71, "polarisation_of_plasmon_and_onset": "along a", "lowest_plasmon_eV": 11.37, "interband_onset_eV": null, "reflectance_percent": {"450 nm": 42, "550 nm": 52, "633 nm": 55, "650 nm": 55}, "permittivity_at_633_nm": {"ε1": -4.5, "ε2": 17}, "interband_ε2": {"0.5 eV": 38, "0.75 eV": 31, "1 eV": 30, "1.25 eV": 22, "1.5 eV": 19, "2 eV": 16, "3 eV": 8.2, "5 eV": 6.7}, "plasmonic_quality_−ε1/ε2_at_633_nm": 0.26, "colour_CIELAB": {"L*": 77, "a*": 0, "b*": 9, "C*": 9}, "sunlight_absorbed_by_an_opaque_piece_percent": 44, "daylight_through_a_10_nm_film_percent": 33, "width_of_hyperbolic_range_eV": 0.0, "absorption_of_a_small_sphere_in_water_um2_per_um3": {"400 to 700 nm": 23, "700 to 1350 nm": 7.1}, "mean_interband_ε2_from_800_to_2500_nm": 27}, "structure": {"cell": {"a": 4.879, "b": 19.479, "c": 4.88}, "sites": [["Ba", "4c", 0, 0.1069, 0.25], ["Pd", "4c", 0, 0.3099, 0.25], ["Sn", "4c", 0, 0.7489, 0.25], ["Bi", "4c", 0, 0.4503, 0.25]], "relaxed_in": "r²SCAN+rVV10", "starting_structure": "a calculated one from the Open Quantum Materials Database"}, "ground_state": {"method": "r²SCAN+rVV10", "program": "dft", "energy_above_hull_meV_per_atom": 21, "magnetic_order": "none"}, "notes_on_the_results": {"notes": ["The free electrons' plasma energy is 3.89 eV (4.5 along a, 2.7 along b and 4.2 along c). The plasmon is given for light polarised along a, where the crystal conducts best. That polarisation's ε₁ first rises through zero at 2.25 eV, but with an ε₂ of 8.0 that is too damped to count as a plasmon. The lowest zero that is sharp, or has little loss, is the plasmon at 11.37 eV.", "For light polarised along a, the ε₂ of the transitions between bands is already over 1 at 0.3 eV, the lowest energy that is looked at, so no onset is given. A clear window, in which it stays under 1 just above the plasmon, is looked for only where the plasmon lies under 5 eV.", "At 633 nm, by axis, ε is −1.6 + 9.7i along a, −5.9 + 19i along b and −6.0 + 23i along c. Depending on the polarisation, it reflects 45% along a, 60% along b and 61% along c, a contrast of 16 points.", "The absorption of a small sphere of it in water has no strong, clear peak between 0.5 and 5 eV, but rises to 67 μm² per μm³ by 5 eV. The sphere's plasmon needs ε₁ near −3.5 and a small ε₂.", "From 2.25 eV to 4.56 eV, ε₁ is negative for one polarisation and positive for another, and that is the widest of several such stretches. But to count as hyperbolic it has to be larger in size than ε₂ in both, and no such range is 0.05 eV wide. Within that stretch it comes nearest at 3.04 eV, where ε is 2.6 + 6.9i along a, −1.3 + 9.1i along b and −2.8 + 8.5i along c."]}, "run_times": {"this_property": ["r²SCAN+rVV10 single point with independent-particle optics (8 atoms, 270 k-points, 135-point k-mesh for the optics, 142 bands, k·p interpolation between the k-points): 1.9 min on 4 vCPUs (AMD EPYC)."]}}